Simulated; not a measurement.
{"formula": "Cu4(PO4)3", "space_group": "P-1", "property": "effective masses", "method": {"name": "r²SCAN without spin–orbit coupling or phonons, as the bare bands' conductivity masses, averaged over each edge's carriers at 300 K", "program": "The DFT code and BoltzTraP2 26.3.1"}, "notes": ["A carrier's mass is the harmonic mean over directions.", "The distance to the next band is the least at one k-point, among the states within 0.1 eV of the edge.", "The moments are held in their order, which a real crystal may have lost at 300 K. Another order, even of nearly the same energy, can halve or double a heavy mass.", "Values are capped at 50 mₑ. A heavier mass is only rough, and the interpolation's noise can make it far too light.", "The remaining notes are on the crystal's structure and ground state.", "r²SCAN can choose the wrong magnetic order, or give one to a crystal that really has none."], "caution": "Some of these results are doubtful; see the notes after them.", "values": {"electron_mass_mₑ": 23, "electron_masses_by_direction_mₑ": {"at 15° from [1−10]": 13, "at 5° from [11−1]": 23, "at 22° from [111]": "over 50"}, "electron_density_of_states_mass_mₑ": 13, "effective_density_of_conduction_states_at_300_K_per_cm3": 1.1e+21, "distance_to_the_next_conduction_band_of_its_spin_eV": 0.0, "hole_mass_mₑ": 22, "hole_masses_by_direction_mₑ": {"at 4° from b": 10, "at 5° from a": 28, "at 3° from the normal to the ab plane": "over 50"}, "hole_density_of_states_mass_mₑ": 12, "effective_density_of_valence_states_at_300_K_per_cm3": 1e+21, "distance_to_the_next_valence_band_of_its_spin_eV": 0.0}, "structure": {"cell": {"a": 7.514, "b": 7.739, "c": 9.42, "alpha": 111.25, "beta": 112.07, "gamma": 89.75}, "sites": [["Cu", "2i", 0.0256, 0.3076, 0.4958], ["Cu", "2i", 0.239, 0.0231, 0.9119], ["Cu", "2i", 0.2878, 0.4413, 0.9641], ["Cu", "2i", 0.3443, 0.1856, 0.3592], ["P", "2i", 0.0003, 0.7329, 0.9072], ["P", "2i", 0.3, 0.0402, 0.6201], ["P", "2i", 0.3825, 0.6439, 0.7493], ["O", "2i", 0.0597, 0.5406, 0.8826], ["O", "2i", 0.0927, 0.2454, 0.2595], ["O", "2i", 0.1442, 0.2459, 1.0035], ["O", "2i", 0.1528, 0.8641, 0.512], ["O", "2i", 0.1763, 0.5583, 0.6144], ["O", "2i", 0.1716, 0.8975, 0.0222], ["O", "2i", 0.2569, 0.1857, 0.5365], ["O", "2i", 0.2757, 0.1473, 0.7882], ["O", "2i", 0.3921, 0.8541, 0.849], ["O", "2i", 0.4414, 0.543, 0.8736], ["O", "2i", 0.4672, 0.3713, 0.3232], ["O", "2i", 0.5068, 0.0075, 0.6511]], "relaxed_in": "r²SCAN", "starting_structure": "a calculated one from the Alexandria database"}, "ground_state": {"method": "r²SCAN", "program": "dft", "energy_above_hull_meV_per_atom": 59, "magnetic_order": "antiferromagnetic"}, "notes_on_the_results": {"notes": ["Electrons: 12.9 mₑ at 15° from [1−10], 23.3 at 5° from [11−1] and 140 at 22° from [111], with a harmonic mean of 23.5. Their density-of-states mass, with all bands and valleys, is 12.7 mₑ. At the edge's own wavevector, the next band of its spin lies 0.07 eV higher. Among the states within 0.1 eV of the edge, that vertical distance falls to zero.", "Holes: 9.96 mₑ at 4° from b, 28.0 at 5° from a and 390 at 3° from the normal to the ab plane, with a harmonic mean of 21.6. Their density-of-states mass, with all bands and valleys, is 12.0 mₑ. At the edge's own wavevector, the next band of its spin lies 0.08 eV lower. Among the states within 0.1 eV of the edge, that vertical distance falls to zero.", "The gap of these bands, 0.39 eV, is well under HSE06's, 1.52, but HSE06 can overstate the gaps of such compounds, so either may be the nearer.", "The real crystal may be a metal, without these band edges.", "The magnetic cell is twice as large as the crystal's primitive cell. That folds the bands, so the next band can be the same one, brought from another wavevector.", "The interpolation failed our checks on a uniform k-mesh of 60 points, so these masses are from one of 160, with any finer points near the band edges.", "The remaining notes are on the crystal's structure and ground state.", "The crystal's relaxation moved far from the starting structure.", "Another structure of this formula, one from the Materials Project in space group C2/c, lies 12 meV per atom below the crystal.", "Without a U, the gap in r²SCAN of a compound with moments on an open d shell can be several times too narrow."], "on_the_method": {"known_error": "We have no test on magnets or on bands as narrow as its electrons' and holes', whose masses depend strongly on the functional, and whose real carriers often hop as small polarons."}}, "run_times": {"this_property": ["r²SCAN single point with band energies, 24 runs (76 atoms, 48 k-points, spin-polarised): from 73 s (bands at 2 k-points) to 17 min (bands at 108 k-points) on 16 vCPUs, summing to 2.1 h.", "BoltzTraP2, band interpolation and Boltzmann transport, 2 runs (76 atoms, 36 bands): 7 s (173 irreducible k-points) and 19 s (780 irreducible k-points) on 4 vCPUs (AMD EPYC).", "Together these used 33 vCPU-hours."]}}